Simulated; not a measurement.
{"formula": "CoCmO3", "space_group": "R-3c", "property": "relaxed structure and formation energy", "method": {"name": "r²SCAN+U (U = 2.3 eV on Co)", "program": "dft", "known_error": "On oxides and halides with a U in our tests, it missed measured formation enthalpies by 0.03 eV per atom and volumes by 1% on average."}, "notes": ["DFT took every step of the relaxation. No distortion of lower symmetry was looked for, except any that an order of spins or orbitals brings, so the crystal may be unstable against one.", "The values with spin–orbit coupling rest on a further run, with no atom moved and the spins started along c. All the others leave it out. With Pa to Cm we haven't tested the coupling's effect on the formation energy against measurement, and it can differ much between functionals and between programs.", "The hull is built from a list of measured and predicted phases of these elements, in the same method. Most of those were relaxed by a learned potential and then loosely by DFT, which in a few left the potential's cell as it was.", "The energies of the metals with a U, and of O₂, F₂ and Cl₂, each have a shift that is fitted to measured formation enthalpies.", "The density takes Cm's mass number as 247.", "Nearly all the compounds of Cm from which the hull is built are copies of like elements' compounds, so a missing competing phase is likelier than usual.", "Curium has no stable isotope, so this crystal is radioactive.", "In our tests on oxides, the gap in r²SCAN with a U missed measured ones by 0.5 eV on average, and was about as often too wide as too narrow.", "With spin–orbit coupling a gap in r²SCAN+U is usually too narrow, so it needn't be nearer the real one than the gap without.", "r²SCAN+U can choose the wrong magnetic order, or give one to a crystal that really has none."], "caution": "Some of these results are doubtful; see the notes after them.", "structure": {"cell": {"a": 5.409, "c": 12.743}, "sites": [["Co", "6b", 0, 0, 0], ["Cm", "6a", 0, 0, 0.25], ["O", "18e", 0.4296, 0, 0.25]], "relaxed_in": "r²SCAN+U (U = 2.3 eV on Co)", "before_relaxation": {"source": "a guess, made by putting other elements into another crystal's structure, with its cell estimated from like compounds, by learned potentials and a fit to DFT's volumes", "space_group": "R-3c", "cell": {"a": 5.357, "c": 12.696}, "sites": [["Co", "6b", 0, 0, 0], ["Cm", "6a", 0, 0, 0.25], ["O", "18e", 0.4247, 0, 0.25]]}}, "values": {"formation_energy_eV_per_atom": -2.405, "energy_above_hull_meV_per_atom": 40, "band_gap_eV": 1.32, "gap_is_direct": false, "least_direct_gap_eV": 1.43, "density_g_per_cm3": 10.92, "volume_Å3_per_atom": 10.76, "magnetic_order": "antiferromagnetic", "kind_of_order_is_decided_in_this_method": true, "net_moment_μB_per_formula_unit": 0.0, "formation_energy_with_spin_orbit_eV_per_atom": -2.39, "band_gap_with_spin_orbit_eV": 0.78, "dimensions_of_bonding": 3, "is_polar": false, "nearest_neighbours_Å": {"Co–O": 1.93, "Cm–O": 2.32}, "neighbours": {"Co": "6 O at 1.93 Å [CoO₆ octahedron]", "Cm": "9 O (3 at 2.32 and 6 at 2.66 Å) [3 more O at 3.09 Å]", "O": "2 Co at 1.93 Å (157° apart) and 3 Cm (1 at 2.32 and 2 at 2.66 Å)"}, "shortest_distances_of_other_pairs_Å": {"Co–Cm": 3.19, "Co–Co": 3.78, "Cm–Cm": 3.78}, "lowest_mixture_of_other_formulas": [{"formula": "Co3O4", "space_group": "Fd-3m", "share_of_atoms": 0.467, "formation_energy_eV_per_atom": -1.309, "structure_is_from": "the Materials Project"}, {"formula": "Cm7O12", "space_group": "R-3", "share_of_atoms": 0.422, "formation_energy_eV_per_atom": -3.4, "structure_is_by_analogy": true}, {"formula": "Cm2O3", "space_group": "Ia-3", "share_of_atoms": 0.111, "formation_energy_eV_per_atom": -3.588, "structure_is_by_analogy": true}], "energy_above_that_mixture_meV_per_atom": 40}, "notes_on_the_results": {"notes": ["One compound that might be among its lowest competing phases, Co₃Cm₄O₁₀ (structure by analogy, space group P2_1/c, with 68 atoms in its primitive cell), went uncalculated, so the energy above the hull may be too low.", "Through its 6 O, Co shares faces with 2 Cm, edges with 6 Cm, and corners with 6 Co (Co–O–Co 157°). Through its 9 O, Cm shares faces with 2 Co, edges with 6 Co and 6 Cm, and corners with 6 Cm.", "The formation energy is relative to Co's fitted energy, antiferromagnetic distorted double hcp Cm and O₂'s fitted energy.", "Another structure of this formula, one built by analogy with a form of NdCoO₃, in space group Pnma, lies 14 meV per atom below the crystal. That structure has a formation energy of −2.420 eV per atom and 10.9 Å³ per atom, and is listed with 20 atoms in its primitive cell. On its own mesh of k-points, that structure's gap is 1.2 eV in r²SCAN+U (a full calculation may find another magnetic order, and a gap that differs by about 1 eV).", "The relaxed crystal is itself among the listed phases, one built by analogy with a form of LaCoO₃.", "Occupations of the d shells' natural orbitals, out of 1 for each spin, with U = 2.3 eV on Co: Co, majority 0.99 × 3, 0.34 × 2 and minority 1.00 × 2, 0.99, 0.28 × 2.", "The band gap is indirect, from the zone-boundary point k = (0.5, 0, 0.5) to the zone-boundary point k = (0, 0.5, 1). The least direct gap lies at the zone-boundary point k = (0, 0.5, 1). Here k is in the reciprocal axes of the conventional cell."]}, "run_times": {"relaxation_and_ground_state": ["r²SCAN+U single point, 20 runs (spin-polarised): from 19 s (10 atoms, 98 k-points, light settings) to 79 s (10 atoms, 7×7×7 k-mesh) on 4 vCPUs (Intel Xeon), summing to 15 min.", "r²SCAN+U single point, 3 runs (20 atoms, spin-polarised, light settings): from 42 s (64 k-points) to 98 s (108 k-points) on 16 vCPUs (Intel Xeon), summing to 3.1 min.", "r²SCAN+U search for the lowest filling of the orbitals, 2 runs (10 atoms, 3×3×3 k-mesh, spin-polarised, light settings): 59 s to 2.2 min each on 4 vCPUs (Intel Xeon).", "r²SCAN+U relaxation (10 atoms, 108 k-points, spin-polarised, 5 steps): 80 s on 4 vCPUs (Intel Xeon).", "r²SCAN+U relaxation (10 atoms, 7×7×7 k-mesh, spin-polarised, 4 steps): 71 s on 16 vCPUs (Intel Xeon).", "r²SCAN+U single point with band energies (10 atoms, 7×7×7 k-mesh, bands at 67 k-points, spin-polarised): 39 s on 16 vCPUs (Intel Xeon).", "r²SCAN+U single point with band energies, 2 runs (10 atoms, spin-polarised): 38 s (4×4×4 k-mesh, bands at 11 k-points) and 2.0 min (7×7×7 k-mesh, bands at 21 k-points) on 4 vCPUs (Intel Xeon).", "r²SCAN+U+SOC single point with band energies (10 atoms, 4×4×4 k-mesh, bands at 11 k-points): 4.9 min on 4 vCPUs (Intel Xeon).", "r²SCAN+U+SOC single point with band energies (10 atoms, 4×4×4 k-mesh, with a search for the band edges over many further k-points): 3.1 min on 16 vCPUs (Intel Xeon).", "Together these used 3.9 vCPU-hours."]}}